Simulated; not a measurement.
{"formula": "MgSiAsP", "space_group": "Cc", "property": "point defect", "of": {"defect": "P on As's site"}, "method": {"name": "r²SCAN supercell at one k-point, searched from several starting structures in PBEsol, corrected for its size, and set against HSE06's band edges", "program": "VASP 6.6.1, with our DFT code for the band edges and the permittivity, and pydefect 0.10.1 for the correction", "known_error": "This sort of defect wasn't checked systematically, but donors' levels deeper than 0.1 eV were 0.4 eV from measured ones on average, and anion vacancies' 0.6 eV; formation energies were 0.5 eV off for Schottky and Frenkel pairs, nearly all in halides, and a like calculation of neutral oxygen vacancies was 0.8 eV off."}, "notes": ["Charges from +2 to −2 were calculated, in a supercell of 48 atoms whose images lie 10.5 Å apart. There, at one mean-value k-point, away from Γ, VASP relaxed 15 defect structures with PBEsol, and then, with r²SCAN, the best at each charge that the defect held. A relaxation stops, often at its first step in the second functional, once it is predicted to gain under 4 meV more in the first or 8 meV in the second, and that gain is counted. One that runs out of steps may have up to 50 meV left. The size correction (after Kumagai and Oba) uses a static permittivity of 10.4 to 10.7 by axis.", "An electron that might trap itself beside it wasn't sought. Only the nearest neighbours are listed, so longer bonds may be left out.", "The remaining notes are on the crystal's structure and ground state.", "The gap in r²SCAN is typically 20 to 30% too narrow, by our tests."], "caution": "Some of these results are doubtful; see the notes after them.", "structure": {"cell": {"a": 8.232, "b": 8.232, "c": 6.594, "beta": 127.78}, "sites": [["Mg", "4a", 0, 0.1317, 0], ["Si", "4a", 0.0118, 0.3802, 0.4996], ["As", "4a", 0.1519, 0.1429, 0.7494], ["P", "4a", 0.1127, 0.3969, 0.2502]], "relaxed_in": "r²SCAN", "starting_structure": "a calculated one from the Open Quantum Materials Database"}, "values": {"host_band_gap_eV": 1.86, "stable_charges": [0], "transition_levels": [], "formation_energy_with_fermi_level_at_valence_band_top_eV": {"0": 0.02}, "formation_energy_with_fermi_level_in_mid_gap_eV": 0.02, "growth_for_these_energies": {"favours_the_defect": "most", "chemical_potentials_from_elements_at_0_K_eV": {"P": -0.26, "As": -0.04}, "in_equilibrium_with": ["solid MgSiP₂ from the Materials Project"]}}, "ground_state": {"method": "r²SCAN", "program": "our DFT code", "energy_above_hull_meV_per_atom": 2, "magnetic_order": "none"}, "notes_on_the_results": {"notes": ["Aligned by the mean electrostatic potential, HSE06's valence-band top lies 0.26 eV below r²SCAN's, and its conduction-band bottom 0.07 eV above r²SCAN's, whose gap is 1.53 eV with the supercell's settings. Unless it is said below, a deep level stays put while those edges move, so its depth changes by that edge's shift.", "The defect is neutral at every Fermi level, with no level in the gap.", "At a charge of 0, it has 2 Si at 2.27 Å and 2 Mg at 2.56 Å, where As had 2 Si at 2.35 Å and 2 Mg at 2.62 Å.", "These energies put the crystal 2 meV per atom above its competing phases of other formulas, which is within the functional's error, so it is taken as level with them, which narrows the chemical potentials' range or fixes them.", "With the Fermi level at the valence-band top, the formation energy is 1.30 eV at a charge of +2. By these runs that charge is never stable, and in a larger cell the defect may not keep it."]}, "run_times": {"this_property": ["Our DFT code, r²SCAN single point (8 atoms, 60 k-points): 7 s on 4 vCPUs (AMD EPYC).", "Our DFT code, HSE06 single point with band energies (8 atoms, 60 k-points, bands at 4 k-points): 65 s on 16 vCPUs (AMD EPYC).", "Our DFT code, r²SCAN single point with band energies (8 atoms, 5×5×5 k-mesh, bands at 4 k-points): 13 s on 4 vCPUs (AMD EPYC).", "Our DFT code, r²SCAN DFPT Γ-point phonons, permittivity and Born charges with their ground state (8 atoms, 80 k-points, further k-points of its own for the field's response): 46 s on 16 vCPUs (AMD EPYC).", "pydefect, finite-size charge corrections, 15 runs: 2 to 3 s each on 4 vCPUs, summing to 33 s.", "Its runs, timed or not, include those on the perfect crystal, and any on an element, but not those behind its hull of competing phases."]}}